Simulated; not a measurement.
{"formula": "Ca2CoRu3B4", "space_group": "P-4m2", "property": "plasma frequency and Fermi velocity", "method": {"name": "r²SCAN", "program": "The DFT code and BoltzTraP2 26.3.1", "known_error": "In our tests on 28 metals, its plasma frequencies missed the measured ones by 13% in the median and were mostly too high, most of all in the magnets Fe and FeSn, at 1.7 and 2.6 times the measured."}, "notes": ["BoltzTraP2 interpolated the bands from 355 irreducible k-points. The sums over the Fermi surface are at 300 K, without spin–orbit coupling. The plasma frequency is Drude's, unscreened. All electrons are taken to have one mean free path λ, which isn't calculated. Correlations that make electrons heavier are left out.", "The remaining notes are on the crystal's structure and ground state.", "r²SCAN puts the magnetic metals Cr, Fe and Co too low in energy beside many of their compounds, so one that has been made can seem unstable, most of all where that element is among its competing phases."], "structure": {"cell": {"a": 3.892, "c": 9.791}, "sites": [["Ca", "2g", 0, 0.5, 0.2453], ["Co", "1a", 0, 0, 0], ["Ru", "1b", 0.5, 0.5, 0], ["Ru", "1c", 0.5, 0.5, 0.5], ["Ru", "1d", 0, 0, 0.5], ["B", "2g", 0, 0.5, 0.5699], ["B", "2g", 0, 0.5, 0.936]], "relaxed_in": "r²SCAN", "starting_structure": "a calculated one, made by putting other elements into a structure from the Materials Project or the Crystallography Open Database and relaxing it with the learned potential PET-OMat"}, "values": {"plasma_frequency_eV": 2.9, "rms_fermi_velocity_1e5_m_per_s": 3.82, "resistivity_times_mean_free_path_1e-16_ohm_m2": 23.6, "lowest_plasma_frequency_eV": 1.42, "highest_plasma_frequency_eV": 3.41, "resistivity_times_mean_free_path_along_best_axis_1e-16_ohm_m2": 17.2, "resistivity_times_mean_free_path_along_worst_axis_1e-16_ohm_m2": 92.5}, "ground_state": {"method": "r²SCAN", "program": "dft", "energy_above_hull_meV_per_atom": 27, "magnetic_order": "none"}, "notes_on_the_results": {"notes": ["The plasma frequency is 3.41 eV in the ab plane and 1.42 along c, with a root mean square of 2.90. On their own k-mesh, these sums have 0.33 states per eV and atom at the Fermi level.", "The resistivity times λ is 17.2 × 10⁻¹⁶ Ω m² in the ab plane and 92.5 along c, with a harmonic mean of 23.6."]}, "run_times": {"this_property": ["r²SCAN single point with band energies (10 atoms, 294 k-points, bands at 60 k-points): 19 s on 4 vCPUs (AMD EPYC).", "r²SCAN single point with band energies, 4 runs (10 atoms, 294 k-points): from 12 s (bands at 147 k-points) to 15 s (bands at 320 k-points) on 16 vCPUs (AMD EPYC), summing to 53 s.", "BoltzTraP2, band interpolation and Boltzmann transport, 3 runs (10 atoms, 5 bands): from 3 s (60 irreducible k-points) to 4 s (355 irreducible k-points) on 4 vCPUs (AMD EPYC), summing to 10 s.", "Together these used 16 vCPU-minutes."]}}